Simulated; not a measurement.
{"formula": "Nb2Ir2InSb", "space_group": "I-42d", "property": "phonon spectrum", "method": {"name": "harmonic phonons by finite displacements in r²SCAN", "program": "The DFT code for the forces and phonopy 4.13 for the interpolation, with our own scripts for the force constants and sums", "known_error": "In our tests of r²SCAN on insulators without moments, the highest optical frequency at Γ, without any longitudinal shift, was typically 1.3% from the measured one (91 crystals) and the entropy at 298 K 1.2% (62), with nine in ten within about 6 and 4%, but one soft polar mode was 30% too low."}, "notes": ["The force constants are from frozen waves at 4 distinct wavevectors, on a superlattice that is at least 12 Å across.", "The LO–TO splitting is from Born charges and ε∞ found by perturbation theory with r²SCAN.", "The optical frequencies at Γ are without the shift of the longitudinal modes.", "The sums over the modes are given whether or not the crystal survives to each temperature, and leave out anharmonicity and thermal expansion.", "An instability between the calculated wavevectors could be missed, as could a weak one to a uniform strain.", "The Debye temperature is that of a Debye spectrum with the same mean frequency, and can lie far from the usual one, which rests on the sound waves.", "The dispersion's lines are in the reciprocal axes of the conventional cell, and run from Γ up to the wave that doubles the primitive cell. A point with * is interpolated, which is least sure for the lowest branches, and can make a real mode imaginary. At ζ = 0 the longitudinal modes have their shift for that direction.", "Wavevectors q are in the reciprocal axes of the conventional cell.", "The values leave out spin–orbit coupling.", "The remaining notes are on the crystal's structure and ground state.", "In an intermetallic compound, boride, carbide or silicide of a transition metal, the gap in r²SCAN can be too wide as well as too narrow."], "values": {"has_imaginary_modes": false, "highest_frequency_cm-1": 245, "optical_frequencies_at_gamma_cm-1": [91, 91, 95, 95, 122, 123, 129, 129, 130, 144, 144, 155, 155, 165, 165, 176, 186, 186, 186, 192, 192, 192, 197, 200, 201, 202, 222, 222, 231, 231, 240, 244, 244], "highest_longitudinal_frequency_at_gamma_cm-1": 245, "frequencies_at_zone_boundary_cm-1": {"q = (0, 0, 1)": [64, 64, 64, 64, 93, 93, 94, 94, 121, 121, 126, 126, 158, 158, 162, 162, 167, 167, 177, 177, 177, 177, 178, 178, 208, 208, 209, 209, 224, 224, 227, 227, 241, 241, 241, 241], "q = (1/2, 0, 1/2)": [70, 71, 74, 76, 92, 95, 109, 112, 124, 126, 132, 140, 144, 145, 162, 162, 165, 168, 176, 179, 183, 190, 193, 196, 200, 200, 202, 202, 211, 217, 222, 226, 236, 240, 241, 244], "q = (1/2, 1/2, 0)": [85, 85, 90, 90, 91, 91, 93, 93, 133, 133, 153, 153, 161, 161, 170, 170, 175, 175, 178, 178, 183, 183, 192, 192, 200, 200, 201, 201, 203, 203, 216, 216, 234, 234, 238, 238]}, "dispersion_cm-1": {"(ζ, 0, 0)": {"ζ = 0": [0, 0, 0, 91, 91, 95, 95, 122, 123, 129, 129, 130, 144, 144, 155, 155, 165, 165, 176, 186, 186, 186, 192, 192, 197, 200, 201, 202, 222, 222, 231, 231, 235, 240, 244, 245], "ζ = 1/2*": [64, 65, 85, 86, 91, 92, 94, 120, 123, 129, 132, 132, 144, 156, 161, 161, 163, 169, 173, 178, 180, 190, 190, 198, 201, 202, 203, 209, 210, 215, 218, 228, 236, 238, 243, 244], "ζ = 1": [64, 64, 64, 64, 93, 93, 94, 94, 121, 121, 126, 126, 158, 158, 162, 162, 167, 167, 177, 177, 177, 177, 178, 178, 208, 208, 209, 209, 224, 224, 227, 227, 241, 241, 241, 241]}, "(ζ, ζ, 0)": {"ζ = 0": [0, 0, 0, 91, 91, 95, 95, 122, 123, 129, 129, 130, 144, 144, 155, 155, 165, 165, 176, 186, 186, 186, 192, 192, 197, 200, 201, 202, 222, 222, 231, 231, 235, 240, 244, 245], "ζ = 1/4*": [46, 49, 90, 92, 93, 97, 105, 105, 107, 133, 140, 141, 149, 149, 151, 163, 170, 170, 180, 183, 183, 187, 194, 195, 197, 201, 202, 203, 213, 219, 221, 221, 235, 239, 241, 243], "ζ = 1/2": [85, 85, 90, 90, 91, 91, 93, 93, 133, 133, 153, 153, 161, 161, 170, 170, 175, 175, 178, 178, 183, 183, 192, 192, 200, 200, 201, 201, 203, 203, 216, 216, 234, 234, 238, 238]}, "(0, 0, ζ)": {"ζ = 0": [0, 0, 0, 91, 91, 95, 95, 122, 123, 129, 129, 130, 144, 144, 155, 155, 165, 165, 176, 186, 186, 186, 192, 192, 197, 198, 201, 202, 222, 222, 231, 231, 238, 240, 244, 244], "ζ = 1/2*": [34, 34, 66, 85, 85, 93, 93, 105, 106, 128, 128, 137, 159, 159, 160, 160, 163, 169, 169, 175, 178, 184, 185, 185, 196, 196, 217, 218, 219, 219, 229, 229, 239, 241, 243, 243], "ζ = 1": [64, 64, 64, 64, 93, 93, 94, 94, 121, 121, 126, 126, 158, 158, 162, 162, 167, 167, 177, 177, 177, 177, 178, 178, 208, 208, 209, 209, 224, 224, 227, 227, 241, 241, 241, 241]}}, "density_of_states": {"bin_width_cm-1": 20, "percent_of_modes": [0, 1, 2, 4, 13, 5, 7, 9, 15, 15, 14, 10, 5]}, "mean_frequency_cm-1": 164, "mean_frequency_by_element_cm-1": {"Nb": 194, "Ir": 140, "In": 154, "Sb": 166}, "debye_temperature_of_the_mean_frequency_K": 315, "widest_gap_cm-1": 0, "zero_point_energy_meV_per_atom": 30.6, "vibrational_free_energy_meV_per_atom": {"50 K": 30, "100 K": 27, "200 K": 8, "298 K": -21, "600 K": -154, "1000 K": -389}, "vibrational_entropy_J_per_K_mol_atoms": {"50 K": 2.8, "100 K": 10.5, "200 K": 24.0, "298 K": 33.1, "600 K": 50.0, "1000 K": 62.6}, "isochoric_heat_capacity_J_per_K_mol_atoms": {"50 K": 6.5, "100 K": 15.9, "200 K": 22.0, "298 K": 23.6, "600 K": 24.6, "1000 K": 24.8}, "isochoric_specific_heat_at_298_K_J_per_g_K": 0.175, "mean_on_site_force_constant_N_per_m": {"Nb": 215, "Ir": 250, "In": 175, "Sb": 217}, "rms_displacement_along_one_axis_at_298_K_Å": {"Nb": 0.058, "Ir": 0.059, "In": 0.066, "Sb": 0.062}, "rms_displacement_along_one_axis_at_0_K_Å": {"Nb": 0.032, "Ir": 0.027, "In": 0.033, "Sb": 0.031}, "rms_displacement_by_axis_at_298_K_Å": {"Nb": {"c": 0.058, "perpendicular to c": 0.058}, "Ir": {"c": 0.059, "perpendicular to c": 0.059}, "In": {"c": 0.066, "perpendicular to c": 0.067}, "Sb": {"c": 0.063, "perpendicular to c": 0.062}}}, "structure": {"cell": {"a": 6.198, "c": 12.418}, "sites": [["Nb", "8c", 0, 0, 0.2465], ["Ir", "8d", 0.2589, 0.25, 0.125], ["In", "4a", 0, 0, 0], ["Sb", "4b", 0, 0, 0.5]], "relaxed_in": "r²SCAN", "starting_structure": "a calculated one from the Open Quantum Materials Database"}, "ground_state": {"method": "r²SCAN", "program": "dft", "energy_above_hull_meV_per_atom": 0, "magnetic_order": "none"}, "notes_on_the_results": {"notes": ["The zone's boundary is listed only where a wave doubles the cell. The softest mode there has 51% of its kinetic energy on Ir, 17% on Sb, 16% on In and 16% on Nb, and moves the atoms mostly perpendicular to c.", "The spectrum has no gap wider than 6 cm⁻¹."]}, "run_times": {"this_property": ["r²SCAN single point (12 atoms, 256 k-points): 31 s on 4 vCPUs (AMD EPYC).", "r²SCAN single point, 45 runs: from 24 s (12 atoms, 256 k-points) to 72 s (24 atoms, 128 k-points) on 16 vCPUs (AMD EPYC), summing to 40 min.", "r²SCAN DFPT permittivity and Born charges with their ground state (12 atoms, 144 k-points, further k-points of its own for the field's response): 69 s on 16 vCPUs (AMD EPYC).", "phonopy, phonon spectrum and thermal properties from given force constants (12 atoms): 4 s on 4 vCPUs (AMD EPYC).", "phonopy, phonon density of states from given force constants (12 atoms): 3 s on 4 vCPUs (AMD EPYC).", "phonopy, phonon dispersion from given force constants (12 atoms): 2 s on 4 vCPUs (AMD EPYC).", "Together these used 11 vCPU-hours."]}}